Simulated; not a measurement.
{"material": "amorphous Sb₅₈Se₄₂", "family": "infrared chalcogenide glasses", "design": {"base": "Se", "second": "Sb", "second_percent": 58, "third": null, "third_percent": 0, "fourth": null, "fourth_percent": 0}, "nominal_atomic_percent": {"Sb": 58.0, "Se": 42.0}, "method": "One cell of this glass, which learned potentials quenched from the melt and DFT then relaxed. One cell's values scatter about the glass's. The melts were cooled under a load, which was chosen to bring six trial glasses near their measured densities. So fast a quench leaves more disorder than a real glass has, and the composition may really crystallise or unmix. The cells were relaxed in r²SCAN+rVV10 at one k-point, without spin, first by VASP and then more tightly by our DFT code, which moved this cell's atoms by up to 0.32 Å. The density, the neighbours, the spectrum and HSE06's levels are our DFT code's, of the cells as it left them. The moduli, the formation energy and any dielectric constant are VASP's, of the cells as VASP had left them. A cell counts as relaxed if no force is over 0.15 eV/Å. A learned potential proposes how the ions follow a strain or a field, and directions in which it slides are pinned. That can leave one cell's modulus a fifth too high. The moduli are Voigt's averages, an upper bound. Neighbours are counted within 0.4 Å of the sum of their covalent radii but not across four-membered rings, and their means are over the atoms. The mean bond length averages each kind of bond's median. The formation energy is from the elements' crystals and molecules, whose runs had their own cutoff and k-meshes, with no correction. The electrons' responses are plain r²SCAN's. The spectrum is our DFT code's, of independent electrons on a 2×2×2 mesh, with the empty bands raised by HSE06's shift. Tauc's line is fitted where α is 100,000 to 400,000 per cm. The index is at 1550 nm, from that spectrum alone. The index leaves out the defects' absorption, below the Tauc gap or under 0.25 eV in r²SCAN. A nearly gapless cell's index can be a fifth from the others'. In plain r²SCAN this cell's gap is 0.30 eV at Γ, but 0.07 eV on the spectrum's mesh, so a gap at Γ overstates its band gap.", "check_against_measurements": {"summary": "Against measurements on chalcogenide films and glasses, this method's mean error, and its root-mean-square error in a change, were: density 3% low and 4% (32 cases, and 1 with no value); Young's modulus 14% low and 20% (32 cases); index 7% high and 11% (18 cases); dielectric constant κ 4% high and 24% (8 cases, and 2 with no value); Tauc gap 22% low and 29% (27 cases). Over amorphous materials of all sorts, they were 1% high and 2% for 50 bond lengths, and 1% high and 13% for 53 coordination numbers. Between like materials the Tauc gap did no better than predicting no change. There were too few cases to judge dielectric constant κ. No formation energy or thermal conductivity was compared. The check didn't have our DFT code's relaxation, spectra and levels, so the errors with those are untested.", "properties": {"density": {"bar": "met", "least_change_taken_as_resolved": "10%"}, "Young's modulus": {"bar": "missed, with an error in a change of 20%, against a bar of 13% and 44% for predicting no change", "least_change_taken_as_resolved": "22%"}, "refractive index": {"bar": "missed, with an error in a change of 11%, against a bar of 3.5% and 22% for predicting no change", "least_change_taken_as_resolved": "13%"}, "mean bond length": {"bar": "missed, with an error in a change of 2.7% among films, against a bar of 2% and 22% for predicting no change", "least_change_taken_as_resolved": "4%"}, "mean coordination number": {"bar": "missed, with an error in a change of 13% (15% among films), against a bar of 10% and 69% for predicting no change", "least_change_taken_as_resolved": "17%"}}, "failed": {"Tauc gap, between like materials": "an error in a change of 29%, against a bar of 9% and 24% for predicting no change"}}, "atoms_in_the_cell": {"Sb": 58, "Se": 42}, "density_g_per_cm3": 5.661, "youngs_modulus_gpa": null, "mean_coordination": 2.76, "mean_bond_length_angstrom": 2.744, "formation_energy_ev_per_atom": -0.071, "refractive_index": 4.83, "tauc_gap_ev": 0.398, "bulk_modulus_gpa": null, "shear_modulus_gpa": null, "hse06_gap_between_levels_at_gamma_ev": 0.432, "failures": ["It gave no response to a field. As VASP had left it, its gap in r²SCAN is under 0.25 eV, which is too narrow for a finite field."], "structure_from_the_learned_potential": {"cubic_cell_side_angstrom": 14.3, "positions_angstrom": {"Sb": [[6.774, 9.985, 10.1], [8.587, 9.221, 2.098], [11.433, 8.088, 8.486], [8.431, 2.972, 9.34], [12.011, 12.107, 10.056], [8.073, 1.631, 13.327], [4.655, 4.277, 12.006], [0.636, 11.189, 2.598], [3.545, 2.486, 4.988], [8.051, 5.923, 14.212], [1.206, 1.304, 13.052], [1.163, 4.743, 12.205], [13.743, 8.338, 11.784], [9.632, 1.045, 3.409], [8.241, 13.511, 10.156], [1.206, 6.947, 14.187], [4.334, 2.659, 7.943], [11.549, 13.013, 7.253], [0.459, 12.857, 0.125], [13.67, 9.842, 9.226], [5.628, 11.942, 1.06], [0.789, 2.75, 9.706], [14.263, 14.112, 7.657], [12.853, 9.527, 1.519], [13.404, 7.009, 4.903], [4.435, 1.497, 1.011], [2.307, 5.47, 2.29], [0.698, 4.662, 4.549], [10.71, 12.831, 0.868], [12.826, 5.76, 7.45], [6.962, 8.87, 6.283], [4.396, 13.378, 10.362], [5.164, 6.409, 5.102], [11.596, 1.526, 11.15], [5.63, 0.493, 4.519], [10.421, 4.615, 6.122], [10.994, 5.905, 3.562], [7.579, 2.633, 4.652], [11.697, 2.183, 5.142], [6.109, 10.616, 3.645], [12.699, 4.677, 12.975], [5.62, 6.521, 8.797], [11.17, 7.119, 11.325], [9.869, 9.467, 12.373], [10.053, 2.712, 1.077], [3.635, 13.103, 6.483], [8.817, 11.174, 6.642], [12.787, 3.669, 2.885], [5.23, 8.807, 13.594], [2.055, 11.567, 10.628], [10.835, 9.307, 5.74], [12.917, 12.791, 4.063], [1.238, 9.011, 5.015], [1.367, 1.425, 3.189], [3.777, 9.573, 7.808], [4.886, 4.263, 3.149], [2.63, 9.462, 0.921], [12.447, 11.228, 13.414]], "Se": [[7.988, 10.985, 0.282], [1.819, 2.947, 0.772], [3.941, 0.898, 12.822], [6.356, 12.006, 11.772], [7.971, 7.593, 8.376], [3.436, 9.374, 10.434], [6.631, 1.417, 10.378], [7.514, 8.212, 11.917], [0.912, 13.771, 5.097], [1.892, 11.443, 7.625], [6.111, 3.871, 14.091], [6.104, 4.747, 6.967], [9.605, 13.837, 12.396], [13.84, 14.088, 10.536], [7.674, 7.022, 4.555], [13.246, 6.155, 0.955], [7.107, 1.018, 6.647], [2.99, 13.895, 2.177], [6.77, 5.092, 10.634], [7.987, 12.257, 4.356], [5.542, 12.329, 8.152], [9.515, 3.4, 11.77], [3.914, 6.762, 12.594], [2.976, 7.898, 3.292], [0.724, 6.568, 10.366], [10.915, 10.886, 2.804], [12.735, 0.025, 1.844], [14.074, 2.352, 7.268], [6.743, 0.006, 1.234], [10.136, 0.913, 8.728], [6.359, 7.489, 1.278], [10.096, 7.852, 0.462], [12.919, 10.781, 6.306], [3.825, 10.976, 4.835], [2.138, 7.654, 7.09], [2.669, 4.477, 8.746], [2.48, 11.49, 13.316], [9.352, 10.644, 9.827], [12.778, 2.095, 13.634], [2.733, 0.615, 8.64], [8.542, 4.636, 2.143], [12.587, 3.797, 10.124]]}}, "structure_relaxed_by_dft": {"cubic_cell_side_angstrom": 14.493, "positions_angstrom": {"Sb": [[7.09, 9.978, 10.417], [8.785, 9.602, 2.278], [11.536, 8.148, 8.222], [8.436, 3.094, 9.361], [12.331, 12.107, 9.896], [8.0, 1.883, 13.597], [4.575, 4.603, 12.596], [0.683, 11.356, 2.393], [3.561, 2.457, 5.175], [8.301, 6.239, 0.14], [1.16, 1.873, 13.056], [1.149, 5.221, 12.631], [14.177, 8.724, 11.566], [9.628, 0.918, 3.478], [8.503, 13.918, 10.252], [0.437, 7.41, 0.247], [4.283, 2.54, 8.181], [11.749, 13.163, 7.161], [0.521, 13.05, 0.017], [13.846, 9.811, 8.871], [5.553, 11.916, 1.817], [0.696, 2.604, 9.708], [0.033, 14.085, 7.684], [13.244, 9.504, 1.395], [13.642, 7.257, 4.548], [4.438, 1.667, 0.806], [2.313, 5.813, 2.143], [0.617, 4.85, 4.298], [10.856, 12.913, 0.699], [13.036, 5.929, 7.087], [7.341, 8.659, 6.743], [4.631, 13.37, 10.57], [5.232, 6.568, 5.22], [11.644, 1.765, 11.13], [5.577, 0.496, 4.514], [10.576, 4.472, 6.208], [10.983, 5.682, 3.624], [7.579, 2.584, 4.648], [11.788, 2.013, 5.192], [6.191, 10.362, 4.157], [12.811, 4.933, 12.833], [5.82, 6.579, 9.151], [11.638, 7.438, 11.376], [10.124, 9.533, 12.729], [10.042, 2.64, 1.196], [3.831, 13.147, 6.712], [9.041, 11.076, 6.988], [12.882, 3.52, 2.896], [5.556, 8.912, 13.898], [2.304, 11.569, 10.824], [11.02, 9.498, 5.635], [13.127, 12.987, 3.688], [1.356, 8.946, 5.303], [1.428, 1.399, 3.348], [3.881, 9.574, 7.974], [4.782, 4.358, 3.424], [3.387, 10.108, 0.975], [12.793, 11.238, 13.639]], "Se": [[7.719, 11.092, 0.446], [1.553, 3.086, 0.786], [3.792, 1.332, 12.807], [6.48, 11.965, 11.969], [8.304, 7.262, 8.712], [3.68, 9.384, 10.641], [6.747, 1.404, 10.46], [7.936, 8.064, 12.147], [0.942, 13.811, 4.951], [2.028, 11.509, 7.901], [6.206, 4.118, 0.042], [5.823, 4.893, 7.178], [9.714, 14.389, 12.557], [14.103, 14.014, 10.422], [7.861, 7.004, 4.786], [12.959, 5.825, 0.832], [6.992, 1.017, 6.667], [3.01, 14.234, 2.061], [6.671, 4.96, 10.962], [7.716, 12.244, 5.034], [5.725, 12.387, 8.375], [9.825, 3.691, 11.486], [3.84, 7.003, 13.288], [2.943, 8.098, 3.36], [0.923, 6.687, 10.499], [10.752, 11.436, 2.898], [12.764, 0.082, 1.409], [14.371, 2.136, 7.241], [6.596, 0.143, 0.515], [10.027, 1.008, 8.65], [6.514, 7.608, 1.495], [10.281, 8.025, 0.854], [13.034, 11.151, 5.923], [3.869, 10.976, 5.083], [2.292, 7.574, 7.29], [2.522, 4.313, 8.953], [2.828, 11.926, 13.552], [9.614, 10.689, 10.294], [12.668, 2.408, 13.562], [2.866, 0.428, 8.805], [8.752, 4.689, 2.368], [12.948, 3.936, 10.01]]}}, "structure_as_vasp_had_left_it": {"cubic_cell_side_angstrom": 14.475, "positions_angstrom": {"Sb": [[6.988, 10.045, 10.318], [8.749, 9.518, 2.193], [11.457, 8.151, 8.289], [8.483, 3.053, 9.4], [12.25, 12.215, 9.922], [8.057, 1.783, 13.587], [4.621, 4.44, 12.531], [0.714, 11.296, 2.441], [3.422, 2.503, 5.215], [8.267, 6.179, 0.031], [1.24, 1.582, 13.145], [1.062, 5.358, 12.553], [14.105, 8.823, 11.574], [9.615, 0.93, 3.405], [8.514, 13.826, 10.258], [0.586, 7.327, 0.294], [4.317, 2.609, 8.146], [11.694, 13.207, 7.16], [0.515, 13.027, 0.065], [13.754, 9.905, 8.9], [5.485, 11.865, 1.713], [0.757, 2.564, 9.778], [0.025, 14.143, 7.606], [13.256, 9.478, 1.35], [13.613, 7.159, 4.661], [4.583, 1.575, 0.92], [2.365, 5.74, 2.248], [0.651, 4.772, 4.403], [10.795, 12.932, 0.816], [12.951, 5.894, 7.2], [7.279, 8.693, 6.689], [4.563, 13.452, 10.477], [5.189, 6.564, 5.254], [11.701, 1.664, 11.193], [5.48, 0.522, 4.598], [10.477, 4.557, 6.135], [10.978, 5.796, 3.545], [7.552, 2.625, 4.592], [11.711, 2.07, 5.198], [6.171, 10.388, 4.092], [12.724, 4.871, 12.843], [5.823, 6.592, 9.18], [11.629, 7.451, 11.33], [10.057, 9.569, 12.576], [10.118, 2.668, 1.136], [3.752, 13.17, 6.61], [8.977, 11.154, 6.943], [12.873, 3.554, 2.928], [5.502, 8.848, 13.788], [2.258, 11.598, 10.789], [10.956, 9.518, 5.661], [13.135, 12.926, 3.752], [1.317, 8.949, 5.313], [1.328, 1.481, 3.081], [3.867, 9.609, 7.935], [4.858, 4.276, 3.499], [3.319, 10.008, 0.923], [12.703, 11.277, 13.667]], "Se": [[7.668, 11.038, 0.378], [1.753, 3.073, 0.718], [3.917, 1.091, 12.929], [6.479, 12.062, 11.882], [8.291, 7.321, 8.653], [3.723, 9.447, 10.622], [6.772, 1.36, 10.443], [7.856, 8.126, 12.021], [0.86, 13.904, 4.944], [1.963, 11.495, 7.883], [6.256, 4.025, 0.016], [5.861, 4.904, 7.202], [9.747, 14.242, 12.579], [14.118, 14.042, 10.458], [7.78, 7.015, 4.73], [13.016, 5.837, 0.869], [7.032, 1.116, 6.661], [3.075, 14.189, 2.178], [6.729, 4.96, 10.96], [7.687, 12.291, 4.921], [5.656, 12.42, 8.29], [9.832, 3.6, 11.58], [3.859, 6.856, 13.137], [2.918, 8.073, 3.376], [0.863, 6.812, 10.443], [10.767, 11.254, 2.88], [12.801, 0.072, 1.543], [14.322, 2.221, 7.289], [6.769, 0.09, 0.728], [10.125, 0.988, 8.712], [6.476, 7.545, 1.398], [10.244, 8.034, 0.656], [13.005, 11.102, 6.027], [3.834, 10.951, 5.046], [2.28, 7.578, 7.297], [2.573, 4.344, 9.089], [2.785, 11.875, 13.528], [9.551, 10.69, 10.105], [12.844, 2.308, 13.617], [2.835, 0.469, 8.713], [8.765, 4.701, 2.275], [12.947, 3.867, 10.096]]}}, "notes_on_the_results": {"why_null": "Values of youngs_modulus_gpa, bulk_modulus_gpa and shear_modulus_gpa that aren't known to be sound are left out."}, "run_times": ["melt and quench on a learned NEP in LAMMPS, and an anneal on PET-MAD-S 1.6, 6 runs (100 atoms): 1,159 to 1,440 s each on 4 vCPUs (AMD EPYC).", "r²SCAN+rVV10 relaxation in our DFT code, 6 runs (100 atoms): 71 to 206 s each on 8 vCPUs (AMD EPYC, Intel Xeon).", "r²SCAN optical spectrum and HSE06 levels in our DFT code, 6 runs (100 atoms): 118 to 335 s each on 16 vCPUs (AMD EPYC, Intel Xeon)."]}